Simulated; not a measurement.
{"formula": "Sc2CrCo3", "space_group": "P6_3/mmc", "property": "plasma frequency and Fermi velocity", "method": {"name": "r²SCAN", "program": "The DFT code and BoltzTraP2 26.3.1", "known_error": "In our tests on 28 metals, its plasma frequencies missed the measured ones by 13% in the median and were mostly too high, most of all in the magnets Fe and FeSn, at 1.7 and 2.6 times the measured."}, "notes": ["BoltzTraP2 interpolated the bands from 348 irreducible k-points. The sums over the Fermi surface are at 300 K, without spin–orbit coupling. The plasma frequency is Drude's, unscreened. All electrons are taken to have one mean free path λ, which isn't calculated. Correlations that make electrons heavier are left out.", "These are the figures of the magnetic order that is given, and can change much with that order.", "The remaining notes are on the crystal's structure and ground state.", "r²SCAN puts the magnetic metals Cr, Fe and Co too low in energy beside many of their compounds, so one that has been made can seem unstable, most of all where that element is among its competing phases.", "A non-collinear magnetic order, of which none was calculated, may be lower.", "r²SCAN can give a metal moments that are too large, or that the real one lacks, and can choose the wrong order."], "caution": "The crystal's structure or ground state is in some doubt; see the notes after the results.", "values": {"plasma_frequency_eV": 2.62, "rms_fermi_velocity_1e5_m_per_s": 2.18, "resistivity_times_mean_free_path_1e-16_ohm_m2": 17.4, "lowest_plasma_frequency_eV": 2.03, "highest_plasma_frequency_eV": 2.86, "resistivity_times_mean_free_path_along_best_axis_1e-16_ohm_m2": 15.1, "resistivity_times_mean_free_path_along_worst_axis_1e-16_ohm_m2": 25.1, "spin_polarisation_of_current_percent": 3}, "structure": {"cell": {"a": 4.899, "c": 8.361}, "sites": [["Sc", "4f", "1/3", "2/3", 0.0707], ["Cr", "2a", 0, 0, 0], ["Co", "6h", 0.8295, 0.659, 0.25]], "relaxed_in": "r²SCAN", "starting_structure": "a calculated one from the Alexandria database"}, "ground_state": {"method": "r²SCAN", "program": "dft", "energy_above_hull_meV_per_atom": 114, "magnetic_order": "ferrimagnetic"}, "notes_on_the_results": {"notes": ["The plasma frequency is 2.86 eV in the ab plane and 2.03 along c, with a root mean square of 2.62.", "The resistivity times λ is 15.1 × 10⁻¹⁶ Ω m² in the ab plane and 25.1 along c, with a harmonic mean of 17.4.", "The mean plasma frequency is 1.87 eV for the majority spin and 1.83 eV for the minority spin, which add in squares. In these sums the two spins have 0.43 and 0.37 states per eV and atom, with root-mean-square velocities of 2.12 and 2.24 × 10⁵ m/s. With one relaxation time, the current's spin polarisation is 3%, in favour of the majority spin.", "The remaining notes are on the crystal's structure and ground state.", "In its magnetic order, a distortion shifts atoms by up to 0.01 Å, which is averaged out in the structure that is given."]}, "run_times": {"this_property": ["r²SCAN single point with band energies, 5 runs (12 atoms, 600 k-points, spin-polarised): from 22 s (bands at 54 k-points) to 50 s (bands at 320 k-points) on 16 vCPUs (AMD EPYC), summing to 3.0 min.", "BoltzTraP2, band interpolation and Boltzmann transport, 3 runs (12 atoms, 21 bands): from 5 s (54 irreducible k-points) to 7 s (348 irreducible k-points) on 4 vCPUs (AMD EPYC), summing to 19 s.", "Together these used 48 vCPU-minutes."]}}